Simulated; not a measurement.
{"film": "amorphous In–Zn oxide (In:Zn = 5:1)", "defect": "one added H", "method": "Plane-wave PAW DFT in VASP 6.6.1, with the potentials In_d, Ga_d_GW, Zn, O and H, at 450 eV, in a periodic amorphous cell of about 72 metal atoms, made self-consistent at the one k-point (¼, ¼, ¼). Each run begins with a rough one in PBEsol, which in a charged cell gives a BRMIX warning, as it starts from neutral atoms. Every run is a single point at a structure that r²SCAN relaxed in our DFT code, in a cell that a learned potential had quenched. A defect's structure is a minimum from a search about one site. It needn't be the lowest there, nor its charge the stable one. The cell has one defect for about 100 O, and a uniform background cancels any charge. Its O are matched to the perfect film's by the least movement, which also names any vacant site, and a distance from the defect is from the nearest of that site and its H. r²SCAN and LAK are meta-GGAs, and HSE06 is a screened hybrid. A quadrupole coupling, as NMR sees it, is C_Q = eQV_zz/h, where V_zz is the largest principal value in size of the electric field gradient at the nucleus, with the atoms at rest and no spin. η is that tensor's asymmetry, from 0 to 1, and near 1 the sign of C_Q means little. Q is 2.85783 for ²H, −25.58 for ¹⁷O, 772 for ¹¹⁵In, 107 for ⁷¹Ga and 122 for ⁶⁷Zn, in mb (Pyykkö, Mol. Phys. 116, 1328, 2018), the last good to 8%. The cores are frozen, so their polarisation is left out. The atoms described are any H, any hydroxyl's O, the nearest metal to any H on metal and, where electrons are trapped, the nearby metal or pair of metals whose spheres gain most s electrons in r²SCAN. Beside an H, those must also match the metals that hold the electrons in our DFT code. If that leaves no O or no metal, the most changed one is added, which is that within 4 Å whose 1s level the defect moves most, up or down. In, Ga and Zn count as bonded to O within 2.65, 2.35 and 2.5 Å, and to H within 2.45, 2.2 and 2.25, and H to O within 1.3.", "film's_making": "The film is modelled by 7 cubic, periodic and stoichiometric cells of 174 atoms, with no surface and no hydrogen of their own. A learned potential cooled each from a melt, at 30 K/ps from 1,900 to 700 K, at no pressure. Most compositions were cooled more slowly, but those like this one then tend to crystallise. 1 more of this film's cells was dropped for beginning to crystallise. r²SCAN relaxed the cells to zero pressure, though a cube keeps a shear stress of about 1 GPa, and aged them: it put a vacancy (neutral, and +2) or a proton at each O, or a hydride beside each metal atom, relaxed, undid that and relaxed again, and kept any form that was over 0.04 eV lower with no O–O or metal–metal bond. A wider search can still find lower ones. A sputtered or ALD film isn't made so, and its structure may differ.", "known_errors": "Against PySCF's r²SCAN with all electrons in 11 small molecules, the gradients at In, Ga and Zn were on average 10 to 12% too small with the usual potentials, and 2 to 4% with semicore ones, which free the next s and p shells. With either they were about 4% too small at O, and 3% too large at H. In four cells of amorphous InGaZnO₄, semicore potentials raised In's by 10%, Ga's by 9% and Zn's by 4%. No value here is corrected for that. In five defects' cells with the usual potentials, a cutoff of 600 eV or four k-points moved an element's in r²SCAN by under 1% on average. No larger cell was tried, and no second code has repeated a film.", "lab_check": "Against seven measured couplings of Zn, Ga and O in crystalline oxides and hydroxides, r²SCAN's median miss was 20%, which misses our bar of 15%, LAK's 20% and HSE06's 18%. r²SCAN's were 20 to 26% too small at three Ga, 43% at the one Zn, and up to 17% too large at three O. With semicore potentials, which we tried afterwards, its median miss was 18%. We found none at In or H, or in a film.", "series": "Quadrupole couplings: added H atoms in amorphous In–Zn oxide (In:Zn = 5:1)", "cell": {"name": "cell 7, site 89", "atoms_with_no_defect": "In60 Zn12 O102", "side_Å": 13.26, "film's_density_g/cm³": 6.63}, "charge": "+1", "hydrogen_is": "a hydroxyl", "atoms_within_4_Å_of_the_defect_or_described_below,_by_their_numbers_in_this_cell,_xyz_in_Å": "H 174: 0.00 0.00 0.00; O 103: 0.60 0.09 -0.83; O 128: -0.77 -0.32 1.29; Zn 70: 2.40 0.50 -0.12; Zn 62: 0.80 -1.95 -1.37; In 18: 0.09 -2.26 1.46; In 25: -2.46 0.83 0.74; O 142: -1.75 1.80 -1.09; In 48: -0.45 0.76 -2.66; O 127: -0.85 2.27 1.42; O 94: -0.92 -2.69 -0.49; In 44: -0.01 2.99 -0.41; O 144: 1.81 -2.40 0.25; In 17: -0.21 0.97 2.93; O 147: 2.02 2.47 0.24; O 89: 0.86 -1.06 3.21; O 166: -1.38 -1.13 -3.10; O 164: -3.54 -0.59 -0.20; O 85: 0.57 2.67 -2.37; O 159: 1.43 -1.26 -3.14; O 149: 3.40 -0.17 1.38; In 54: -2.75 -2.03 -1.52", "nuclei": [{"nucleus": "²H of atom 174", "is": "a hydroxyl's H", "neighbours_(and_how_many_O_each_metal_has)": "nearest O at 1.026 and 1.53 Å; its O has Zn at 1.98 Å (4 O), Zn at 2.12 Å (5 O), In at 2.21 Å (6 O)", "C_Q_MHz": {"r²SCAN": 0.139, "LAK": 0.134, "HSE06": 0.138}, "η": {"r²SCAN": 0.05, "LAK": 0.05, "HSE06": 0.05}}, {"nucleus": "¹⁷O of atom 103", "is": "a hydroxyl's O", "neighbours_(and_how_many_O_each_metal_has)": "Zn at 1.98 Å (4 O), Zn at 2.12 Å (5 O), In at 2.21 Å (6 O); H at 1.026 Å", "from_the_defect_Å": 1.03, "in_the_perfect_film": "Zn at 1.92 Å (4 O), Zn at 2.07 Å (5 O), In at 2.08 Å (5 O)", "moved_from_there_Å": 0.25, "in_the_perfect_film_in_r²SCAN": {"C_Q_MHz": 4.22, "η": 0.94}, "C_Q_MHz": {"r²SCAN": 3.47, "LAK": 3.58, "HSE06": 3.52}, "η": {"r²SCAN": 0.8, "LAK": 0.93, "HSE06": 0.8}}, {"nucleus": "¹¹⁵In of atom 18", "is": "the most changed metal within 4 Å", "neighbours": "O at 2.11, 2.12, 2.13, 2.24, 2.26 and 2.34 Å; nearest metal Zn at 2.94 Å", "from_the_defect_Å": 2.69, "in_the_perfect_film": "O at 2.11, 2.13, 2.15, 2.25, 2.29 and 2.38 Å; nearest metal Zn at 2.91 Å", "moved_from_there_Å": 0.04, "in_the_perfect_film_in_r²SCAN": {"C_Q_MHz": -218, "η": 0.24}, "C_Q_MHz": {"r²SCAN": -154, "LAK": -153, "HSE06": -163}, "η": {"r²SCAN": 0.62, "LAK": 0.62, "HSE06": 0.61}}], "other_atoms_within_4_Å": {"columns": "the atom (and its neighbours), its distance from the defect in Å, C_Q in MHz in the perfect film in r²SCAN, the same here in r²SCAN, LAK and HSE06, and η here in r²SCAN", "rows": ["O 128 (In3, was In3Zn) 1.53 -2.32 2.55 2.29 2.82 0.80", "Zn 70 (4 O) 2.46 28.6 23.8 24.2 23.9 0.71", "Zn 62 (5 O) 2.51 -16.7 -16.9 -17.4 -17.6 0.57", "In 25 (6 O, was 5 O) 2.70 252 213 212 223 0.85", "O 142 (In4) 2.74 1.21 -1.20 -1.15 -1.28 0.84", "In 48 (6 O, was 5 O) 2.80 -193 178 176 186 0.82", "O 127 (In4) 2.81 2.46 3.04 2.90 3.15 0.54", "O 94 (In3Zn) 2.89 1.55 -1.58 -1.50 -1.66 0.60", "In 44 (5 O) 3.02 -248 -243 -240 -257 0.56", "O 144 (In2Zn2) 3.02 2.27 -1.90 -1.75 -2.10 0.94", "In 17 (5 O) 3.09 -266 -246 -243 -261 0.60", "O 147 (In2Zn2) 3.20 4.34 4.18 3.96 4.36 0.64", "O 89 (In4) 3.49 1.97 2.17 2.06 2.25 0.38", "O 166 (In4) 3.58 -1.08 1.02 1.02 1.06 0.96", "O 164 (In3) 3.59 5.11 5.23 4.77 5.56 0.37", "O 85 (In3) 3.62 4.39 4.43 4.11 4.70 0.79", "O 159 (In2Zn, was In3Zn) 3.68 2.83 -2.57 -2.37 -2.75 0.81", "O 149 (In2Zn2) 3.68 1.07 1.11 1.00 1.24 0.08", "In 54 (6 O) 3.75 122 162 162 169 0.28"]}, "run_times": ["r²SCAN ground state, with core levels and field gradients, in VASP, 2 runs (174 to 175 atoms): 468 to 497 s each on 16 vCPUs (Intel Xeon).", "LAK ground state, with core levels and field gradients, in VASP (175 atoms): 1,056 s on 16 vCPUs (AMD EPYC).", "HSE06 ground state, with core levels and field gradients, in VASP (175 atoms): 2,565 s on 16 vCPUs (Intel Xeon)."]}